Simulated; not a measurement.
{"formula": "Sc(O2)(PO4)", "space_group": "P2_1/c", "property": "effective masses", "method": {"name": "r²SCAN without spin–orbit coupling or phonons, as the bare bands' conductivity masses, averaged over each edge's carriers at 300 K", "program": "The DFT code and BoltzTraP2 26.3.1"}, "notes": ["A carrier's mass is the harmonic mean over directions.", "The distance to the next band is the least at one k-point, among the states within 0.1 eV of the edge.", "The moments are held in their order, which a real crystal may have lost at 300 K. Another order, even of nearly the same energy, can halve or double a heavy mass.", "Values are capped at 50 mₑ. A heavier mass is only rough, and the interpolation's noise can make it far too light.", "Coordinates of k are in the reciprocal axes of the conventional cell.", "The remaining notes are on the crystal's structure and ground state.", "Where the moments lie on non-metals, the gap in r²SCAN can be far narrower than a hybrid functional's.", "r²SCAN can choose the wrong magnetic order, or give one to a crystal that really has none."], "caution": "Some of these results are doubtful; see the notes after them.", "values": {"electron_mass_mₑ": "over 50", "electron_masses_by_direction_mₑ": {"at 20° from a": "over 50", "at 20° from the normal to the ab plane": "over 50", "along b": "over 50"}, "electron_density_of_states_mass_mₑ": 28, "effective_density_of_conduction_states_at_300_K_per_cm3": 3.7e+21, "conduction_bottom_at": "zone-boundary point k = (0, 0.5, 0)", "distance_to_the_next_conduction_band_of_its_spin_eV": 0.0, "hole_mass_mₑ": 6.8, "hole_masses_by_direction_mₑ": {"along b": 3.7, "at 18° from the normal to the bc plane": 11, "at 18° from c": 13}, "hole_density_of_states_mass_mₑ": 13, "effective_density_of_valence_states_at_300_K_per_cm3": 1.2e+21, "valence_top_at": "Γ", "distance_to_the_next_valence_band_of_its_spin_eV": 0.0}, "structure": {"cell": {"a": 5.71, "b": 9.619, "c": 11.258, "beta": 118.69}, "sites": [["Sc", "4e", 0.1961, 0.1819, 0.1765], ["P", "4e", 0.1604, 0.6773, 0.6739], ["O", "4e", 0.0111, 0.7043, 0.5209], ["O", "4e", 0.0049, 0.2348, 0.7631], ["O", "4e", 0.2008, 0.5205, 0.7005], ["O", "4e", 0.2118, 0.0298, 0.6247], ["O", "4e", 0.2742, 0.498, 0.0394], ["O", "4e", 0.4317, 0.7509, 0.7374]], "relaxed_in": "r²SCAN", "starting_structure": "a calculated one from the Alexandria database"}, "ground_state": {"method": "r²SCAN", "program": "dft", "energy_above_hull_meV_per_atom": 119, "magnetic_order": "antiferromagnetic"}, "notes_on_the_results": {"notes": ["The conduction band comes within 0.02 eV of its bottom at Γ too.", "Electrons, whose edge lies at the zone-boundary point k = (0, 0.5, 0): 83 mₑ at 20° from a, 270 at 20° from the normal to the ab plane and 1600 along b, with a harmonic mean of 180. Their band comes within 0.02 eV of that edge at Γ, where the gap counts as direct. Their density-of-states mass, with all bands and valleys, is 27.9 mₑ. At the edge's own wavevector, the next band of its spin lies 0.02 eV higher. Among the states within 0.1 eV of the edge, that vertical distance falls to zero."], "on_the_method": {"known_error": "We have no test on magnets or on bands as narrow as its electrons' and holes', whose masses depend strongly on the functional, and whose real carriers often hop as small polarons."}}, "run_times": {"this_property": ["r²SCAN single point with band energies, 6 runs (32 atoms, 72 k-points, spin-polarised): from 31 s (bands at 32 k-points) to 3.6 min (bands at 320 k-points) on 16 vCPUs (AMD EPYC), summing to 12 min.", "BoltzTraP2, band interpolation and Boltzmann transport (32 atoms, 36 bands, 428 irreducible k-points): 11 s on 4 vCPUs (AMD EPYC).", "Together these used 3.2 vCPU-hours."]}}